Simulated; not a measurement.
{"fragment": "CCHCH2CCCHCHC", "formula": "C8H5", "covered_by": "O*, 6 in the cell, or 5.6 a nm²", "face": "Rh(211)", "about": "Part of a network of reactions for the thermal atomic layer deposition of Rh on itself. The slab was cut from the crystal at rev-vdW-DF2's lattice (a = 3.811 Å), and is 8.4 Å thick, with its lowest 50% of atoms held. It has (111) terraces three atoms wide, between (100) steps. In rev-vdW-DF2's tests of this slab with Cl, CO and an adatom, a finer k-mesh than the energies' moved an energy of adsorption by up to 0.02 eV (1.3%), a wider cell (where the site was the same) by 0.006 eV (0.4%), and more held layers by 0.03 eV (1.7%), where the percentages are of those energies' mean size. The clean slab has no moment in rev-vdW-DF2, but r²SCAN+rVV10 has a magnetic state that is 2 meV an atom lower, which isn't used.", "method": "Plane-wave PAW DFT in our DFT code. rev-vdW-DF2 made the structures and vibrations, from starts that learned potentials proposed, and r²SCAN+rVV10, optB88-vdW and RPBE are single points on those structures. optB88-vdW is close kin to rev-vdW-DF2, so their agreement shows little. RPBE has no dispersion, so it binds large fragments too weakly, to the slab and to each other. A star marks what is adsorbed. Energies are electronic, with no zero-point energy unless they say so. PET-MAD ran with D3 dispersion. The slab is Rh72, with its lowest 36 atoms held, in a cell of 1.07 nm² by 25 Å, with a dipole correction. Its k-mesh is 2×2 shifted for structures and 3×3 for energies, which are extrapolated from a Gaussian smearing of 0.2 eV. Each energy had a search for lower electronic states. rev-vdW-DF2's also tested for a magnet, and the other methods have spin only where it found one. In a bond or a structure the slab's atoms are marked (s) and the layer's (l), and z is from the slab's highest atom under the layer alone. Atoms count as bonded within 1.22 times the sum of their covalent radii plus 0.1 Å, and hollows of different stacking aren't told apart. Wavenumbers are with the slab held still, so by the reduced mass the stretch of a bond to one of its atoms is too low, by up to about half where that atom is much the lighter. The layer is held still too, so the stretch of a heavy atom's bond to one of its light atoms can be several times too low. The layer's copies are spectators, and whatever the equation names is added to them. Every structure has that same count, which stay whole on the slab but are arranged anew, and its energy is taken against the layer alone, as its own search arranged it, which needn't be the lowest way. What is added can squeeze the spectators into the rest of a small cell, which can cost more than on a wide face at this coverage. Only a metal atom that is added, bare or in a complex, may bond to spectators, and not if one of its ligands is their like. Any other bond to one counts as another species, and so as another step. Whether such a layer would form, or last at a process's temperature, isn't tested here.", "the_layer_alone_in_rev-vdW-DF2": {"copies_by_their_bonds": {"O to 3 Rh": 6}}, "known_errors": ["Against 9 binding energies of H, O and small molecules on Ru, Rh and Ir, derived from measurements, the mean absolute error was 0.33 eV (29% of the mean size) in rev-vdW-DF2, 0.49 (43%) in r²SCAN+rVV10, 0.33 (29%) in optB88-vdW and 0.29 (25%) in RPBE. In rev-vdW-DF2, all of them were too strong. RPBE's error is mostly that of NH₃ and two alkanes, which it binds too weakly or not at all. In rev-vdW-DF2, 7 differences between them of over 0.2 eV (0.61 on average) were 25% off, and 100% had the right sign. So rev-vdW-DF2 missed our pass mark (0.2 eV and 25%, with differences under 50% off and 85% right in sign). Trends between faces are barely tested. No measured case had a halogen, a precursor or a large ligand, or was on Mo or a compound.", "That check is of clean faces. Among spectators only two values were checked, water's binding among O on Ru and CO's barrier to burning among O on Rh (with 0.44 of a layer, against the measured 0.5), and the mean absolute error was 0.18 eV (20% of the mean size) in rev-vdW-DF2, 0.33 (37%) in r²SCAN+rVV10, 0.18 (21%) in optB88-vdW and 0.27 (30%) in RPBE. These are too few for a pass.", "A lower arrangement may exist. A fragment that is no step's reactant has seldom had such a start.", "Of 161 random states and tops on covered faces, a search twice as long from another seed found one lower by over 0.1 eV for 29 (18%), by 1.12 eV at most, and only a higher one for 25. It found one for 1 of the 2 that had none.", "In 14 random cases with no spin in the narrower cells, VASP's r²SCAN+rVV10 gave the saddles' heights over their two ends within 0.008 eV of this program's on average (1.0% of their mean size), and 0.04 eV at worst."], "search": "The learned potential PET-MAD relaxed 68 starts, and then 32 changes to the lowest. Some were set aside, as it bonded to a spectator (7 starts); it broke up (5 starts). Another learned potential relaxed the lowest again. DFT relaxed 5 of the proposed structures.", "reaction": "8 CH4(g) → CCHCH2CCCHCHC* + 13.5 H2(g)", "its_energy_eV": {"covered": {"rev-vdW-DF2": 8.66, "r²SCAN+rVV10": 9.56, "optB88-vdW": 8.93, "RPBE": 11.94, "range": "3.28 eV, 34% of their mean size (0.90 eV without RPBE)", "signs": "agree"}, "clean": {"rev-vdW-DF2": 7.22, "r²SCAN+rVV10": 7.98, "optB88-vdW": 7.53, "RPBE": 10.42}}, "rise_from_the_clean_face_eV": {"rev-vdW-DF2": 1.44, "r²SCAN+rVV10": 1.57, "optB88-vdW": 1.4, "RPBE": 1.52, "range": "0.17 eV, 11% of their mean size (0.17 eV without RPBE)", "signs": "agree"}, "in_rev-vdW-DF2": {"bonded": "C to 3 Rh (×2); C to 1 Rh (×3); C to 2 Rh (×2)", "bonded_on_the_clean_face": "C to 3 Rh (×2); C to 1 Rh (×3); C to 2 Rh (×2)", "bonds_to_the_slab_Å": {"C1–Rh(s)": [1.94, 2.01, 2.04], "C2–Rh(s)": [2.37], "C4–Rh(s)": [2.2], "C6–Rh(s)": [2.08, 2.11], "C7–Rh(s)": [2.04, 2.06], "C11–Rh(s)": [2.15], "C13–Rh(s)": [1.96, 1.99, 2.02]}, "own_bonds_Å": {"C1–C2": 1.44, "C2–C4": 1.44, "C4–C6": 1.44, "C6–C7": 1.43, "C7–C8": 1.52, "C8–C11": 1.55, "C11–C13": 1.46}, "bader_charge_e": -0.75, "bader_charges_e": {"C1": -0.29, "C2": -0.06, "C4": -0.05, "C6": -0.18, "C7": -0.18, "C8": 0.06, "C11": -0.06, "C13": -0.28}, "work_function_eV": {"the_layer_alone": 5.67, "with_it": 4.89}, "wavenumbers_cm-1": "196 247 253 320 332 363 379 399 421 440 455 491 527 556 609 644 707 762 835 853 862 896 931 1012 1061 1093 1114 1143 1185 1242 1281 1302 1371 1387 2879 2924 2971 3034 3055", "to_the_nearest_spectators_Å": ["C13–O(l) 2.65", "C13–O(l) 2.85", "C1–O(l) 2.89"], "structure_Å": "C1 0.00 0.00 -0.13; C2 -0.49 -0.45 1.14; H3 0.20 -0.83 1.91; C4 -1.74 0.17 1.50; H5 -2.11 0.14 2.53; C6 -2.34 1.00 0.48; C7 -3.36 2.00 0.45; C8 -3.78 2.98 1.53; H9 -4.08 2.40 2.42; H10 -2.92 3.61 1.84; C11 -4.95 3.92 1.15; H12 -5.40 4.41 2.02; C13 -4.73 4.81 0.01; Rh(s) 0.77 -0.95 -1.64; Rh(s) -1.40 0.77 -1.40; Rh(s) 1.06 1.60 -0.74; Rh(s) -0.65 -2.51 -0.04; Rh(s) -2.89 -0.95 -0.01; Rh(s) -3.42 2.51 -1.54; Rh(s) -4.91 0.85 -0.20; Rh(s) -6.65 2.94 0.26; Rh(s) -5.48 4.15 -1.71; Rh(s) -5.19 6.64 -0.69; Rh(s) -2.98 5.10 -0.82; O(l) -7.37 4.84 0.30; O(l) -2.32 6.02 0.94; O(l) 0.14 2.78 0.66"}, "doubts": ["Some of these results are doubtful; see the notes after them."], "notes_on_the_results": {"doubts": ["CCHCH2CCCHCHC*, with the layer, moves an atom of the slab by about 0.79 Å, so it doesn't simply lie on the face as that was cut."]}, "run_times": ["a search for a fragment's layers with the learned potential PET-MAD (97 atoms): 5,657 s on 16 vCPUs (AMD EPYC).", "anneals by molecular dynamics, and relaxations with a learned potential, and not DFT (78 atoms): 107 s on one shared H100.", "relaxations with a learned potential, and not DFT, 2 runs (78 to 91 atoms): 1 to 2 s each on one shared H100.", "rev-vdW-DF2 relaxation of a slab in our DFT code, 10 runs (78 to 91 atoms): 67 to 435 s each on 16 vCPUs (AMD EPYC, Intel Xeon).", "rev-vdW-DF2 single point on a slab in our DFT code, with a search for lower electronic states, 4 runs (78 to 91 atoms): 56 to 472 s each on 16 vCPUs (AMD EPYC, Intel Xeon).", "a search for a fragment's poses with the learned potential PET-MAD (85 atoms): 731 s on 16 vCPUs (AMD EPYC).", "a search for a fragment's poses among spectators with the learned potential PET-MAD (91 atoms): 292 s on 16 vCPUs (AMD EPYC).", "r²SCAN+rVV10 single point on a slab in our DFT code, with a search for lower electronic states, 2 runs (78 to 91 atoms): 211 to 267 s each on 16 vCPUs (AMD EPYC).", "optB88-vdW single point on a slab in our DFT code, with a search for lower electronic states, 2 runs (78 to 91 atoms): 62 to 75 s each on 16 vCPUs (AMD EPYC).", "RPBE single point on a slab in our DFT code, with a search for lower electronic states, 2 runs (78 to 91 atoms): 48 to 69 s each on 16 vCPUs (AMD EPYC).", "rev-vdW-DF2 force constants of an adsorbate by finite differences in our DFT code, 3 runs (91 atoms): 619 to 856 s each on 16 vCPUs (AMD EPYC, Intel Xeon)."]}